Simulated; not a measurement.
{"formula": "Ni2TiIn", "space_group": "Fm-3m", "property": "relaxed structure and ground state", "method": {"name": "optB88-vdW", "program": "VASP 6.6.1", "in_general": "The crystal is relaxed with density functional theory in VASP, a plane-wave PAW code, using optB88-vdW, a nonlocal van der Waals functional, with spin. DFT starts from a learned potential's guess (PET-MAD or PET-OMat) where that lies near the starting structure, and from the starting structure too where the guess goes far. A few collinear magnetic orders are tried wherever a moment survives, and the relaxation keeps the starting symmetry unless such an order lowers it. All this is at 0 K, for perfectly ordered crystals, without zero-point energy, spin–orbit coupling or a Hubbard U. VASP gives the energies, forces and stresses, and our own optimiser moves the atoms and the cell, with the stress corrected for the finite cutoff."}, "structure": {"cell": {"a": 6.112}, "sites": [["Ni", "8c", 0.25, 0.25, 0.25], ["Ti", "4a", 0, 0, 0], ["In", "4b", 0.5, 0.5, 0.5]], "relaxed_in": "optB88-vdW", "starting_structure": "a calculated one from the Materials Project", "before_relaxation": {"space_group": "Fm-3m", "cell": {"a": 6.126}, "sites": [["Ni", "8c", 0.25, 0.25, 0.25], ["Ti", "4a", 0, 0, 0], ["In", "4b", 0.5, 0.5, 0.5]]}}, "values": {"volume_Å3_per_atom": 14.27, "density_g_per_cm3": 8.15, "formation_energy_eV_per_atom": -0.353, "band_gap_eV": 0.0, "magnetic_order": "none"}, "notes_on_the_results": {"notes": ["Relaxed Ni₂TiIn: space group Fm-3m, 4 atoms in the primitive cell, 14.27 Å³ per atom, 8.15 g/cm³", "Neighbours: Ni has 4 In at 2.65 Å, 4 Ti at 2.65 Å and 6 Ni at 3.06 Å. Ti has 8 Ni at 2.65 Å and 6 In at 3.06 Å. In has 8 Ni at 2.65 Å and 6 Ti at 3.06 Å.", "Formation energy: −0.353 eV per atom, from ferromagnetic fcc Ni (space group Fm-3m), hcp Ti (space group P6_3/mmc) and tetragonal In (space group I4/mmm).", "Magnetism: no moments. No lower state came from starting with parallel or opposed spins.", "Band gap (optB88-vdW): none, so it is a metal. The density of states at the Fermi level, averaged over about 0.1 eV, is 0.96 per eV per atom."]}, "run_times": {"this_calculation": ["VASP, optB88-vdW single point, 13 runs (light settings): from 22 s (4 atoms, 432 k-points) to 2.8 min (8 atoms, 256 k-points, spin-polarised) on 16 vCPUs (Intel Xeon), summing to 16 min.", "The learned potential PET-OMat, finite-difference Hessian to precondition DFT's relaxation, 2 runs (4 atoms): 8 to 12 s each on 4 vCPUs.", "VASP, optB88-vdW relaxation, 2 runs (4 atoms, 3 steps): 70 s (7×7×7 k-mesh) and 2.8 min (12×12×12 k-mesh) on 16 vCPUs (Intel Xeon).", "VASP, optB88-vdW single point with band energies (4 atoms, 9×9×9 k-mesh, bands at 72 k-points): 70 s on 16 vCPUs (AMD EPYC).", "Together these used 5.8 vCPU-hours."]}}